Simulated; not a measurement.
{"formula": "LaHf4Se8", "space_group": "R-3m", "property": "electric field gradients and quadrupole couplings", "method": {"name": "r²SCAN+rVV10", "program": "dft", "known_error": "In our tests on 74 crystals, 83 quadrupole couplings of various elements lay typically 10% from the measured ones, and within 25% four times in five, though small ones can be far off."}, "notes": ["The gradients are for atoms at rest. Vzz is the tensor's principal value of largest size. A coupling is the size of eQVzz/h, for the isotope's tabulated quadrupole moment Q (Stone, IAEA, INDC(NDS)-0833, 2021). A site's number counts its element's sites in the structure's order.", "Spin–orbit coupling is left out, which can move the gradients at and beside Hf. In our tests it moved some heavy elements' by next to nothing, and Bi's in Bi₂Se₃ by over half."], "values": {"sites": {"La": {"Vzz_1e21_V_per_m2": -4.18, "asymmetry": 0.0, "Vzz_axis": "along c", "isotope": "139La", "quadrupole_coupling_size_MHz": 20.8, "highest_NQR_line_MHz": 4.46}, "Hf1": {"Vzz_1e21_V_per_m2": -9.58, "asymmetry": 0.0, "isotope": "177Hf", "quadrupole_coupling_size_MHz": 781, "highest_NQR_line_MHz": 167}, "Hf2": {"Vzz_1e21_V_per_m2": -7.67, "asymmetry": 0.03, "isotope": "177Hf", "quadrupole_coupling_size_MHz": 625, "highest_NQR_line_MHz": 134}, "Se1": {"Vzz_1e21_V_per_m2": 0.02}, "Se2": {"Vzz_1e21_V_per_m2": -2.19, "asymmetry": 0.25}}}, "structure": {"cell": {"a": 7.498, "c": 20.905}, "sites": [["La", "3a", 0, 0, 0], ["Hf", "3b", 0, 0, 0.5], ["Hf", "9d", 0.5, 0, 0.5], ["Se", "6c", 0, 0, 0.2416], ["Se", "18h", 0.1616, 0.8384, 0.5765]], "relaxed_in": "r²SCAN+rVV10", "starting_structure": "a calculated one from the Alexandria database"}, "ground_state": {"method": "r²SCAN+rVV10", "program": "dft", "energy_above_hull_meV_per_atom": 27, "magnetic_order": "none"}, "notes_on_the_results": {"notes": ["At Hf1, Hf2, Se1 and Se2, a coarser mesh of k-points may change the gradient by up to a quarter, or by 0.04 × 10²¹ V/m² where it is small.", "At Se1 the asymmetry comes out as 0.00. Only Vzz is given as a value, and it shows only that the gradient is near zero, since in a metal so small a one may be mostly the k-mesh's noise."]}, "run_times": {"this_property": ["r²SCAN+rVV10 single point with electric field gradients, 2 runs (13 atoms): 14 s (320 k-points) and 23 s (675 k-points) on 16 vCPUs (AMD EPYC)."]}}